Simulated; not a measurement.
{"formula": "FeCo2SnN", "space_group": "P4/mmm", "property": "magnetic moments under pressure", "method": {"name": "r²SCAN, from cells of slightly less and more volume with the shape and atoms relaxed, at 0 K", "program": "dft", "known_error": "In our tests of r²SCAN on three strongly magnetic metals, the net moment's fall with pressure was within 12% of the measured one in two of them, but three times too small in YFe₂, and in 29 crystals whose d ln m/d ln V was 1 or more, another meta-GGA found no magnetic order in half, and typically differed by a factor of two in the rest."}, "notes": ["The values leave out spin–orbit coupling.", "The remaining notes are on the crystal's structure and ground state.", "r²SCAN can give a metal moments that are too large, or that the real one lacks, and can choose the wrong order.", "r²SCAN puts the magnetic metals Cr, Fe and Co too low in energy beside many of their compounds, so this crystal's energy above the hull may be too high."], "caution": "The crystal's structure or ground state is in some doubt; see the notes after the results.", "structure": {"cell": {"a": 3.842, "c": 3.882}, "sites": [["Fe", "1a", 0, 0, 0], ["Co", "2e", 0, 0.5, 0.5], ["Sn", "1c", 0.5, 0.5, 0], ["N", "1b", 0, 0, 0.5]], "relaxed_in": "r²SCAN", "starting_structure": "a calculated one from the Alexandria database"}, "values": {"log_moment_slope_with_log_volume": 1.8, "hydrostatic_bulk_modulus_GPa": 184}, "ground_state": {"method": "r²SCAN", "program": "dft", "energy_above_hull_meV_per_atom": 169, "magnetic_order": "ferrimagnetic", "kind_of_order_is_decided_in_this_method": false}, "notes_on_the_results": {"notes": ["With 2% less and more volume (steps of 0.02 in ln V), and the shape and atoms relaxed, in the same magnetic order, the pressure changes by +3.88 and −3.49 GPa, which is a bulk modulus of 184 GPa. Each 1% of volume changes a by 0.33% and c by 0.34%.", "The integral of the spin density's size, which is 0.87 μB per atom, changes by −3.56% when squeezed and by +3.65% when stretched, so d ln m/d ln V is 1.80. The net moment changes by +0.014 and −0.016 μB per formula unit.", "The remaining notes are on the crystal's structure and ground state.", "The magnetic order is undecided, since the lowest states are too close to rank with confidence."]}, "run_times": {"this_property": ["r²SCAN relaxation in a fixed cell, 5 runs (5 atoms, 1,458 k-points, spin-polarised, 1 step): 5 to 14 s each on 16 vCPUs, summing to 49 s."]}}